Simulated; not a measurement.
{"material": "TiB on F-terminated diamond(110)", "family": "contacts to diamond", "design": {"semiconductor": "diamond", "face": "(110)", "contact": "TiB", "termination": "F"}, "name": "TiB on F-terminated diamond(110)", "semiconductor": "diamond", "semiconductor_face": "(110)", "contact": "TiB", "contact_structure": "relaxed from COD 9008946", "contact_space_group": "Pnma", "spin": "none, so any magnetic order is left out", "terminating_element": "F", "segregated_element": null, "method": "Periodic cells of alternating semiconductor and contact, each with two interfaces and its own orientation of the contact, which takes the strain. The learned potential PET-MAD chose each cell's endings and arrangement. Our DFT code then relaxed all but the semiconductor's middle in r²SCAN (PAW, 480 eV). A barrier joins r²SCAN's Fermi level to the bulk's HSE06 band edges through the electrostatic potential in that middle, with spin–orbit coupling in the valence edge. It and the interface energy are means of the cell's two interfaces. The interface energy is against the bulk semiconductor and the strained contact, whose strain energy is the learned potential's, at the chemical potentials given, which are in the middle of any range that is left free, and against the pure element for any added atoms. That with no reservoir has each cell at the potentials that favour it least, of those that the two crystals allow. A relaxation has settled once its forces are under 0.12 eV/Å and the next step promises under 0.03 eV, or once they are under 0.35 eV/Å and two steps have gained under 0.03 eV.", "check_against_measurements": {"summary": "This method failed its comparison with measurements on such contacts. Against published hole barriers of 38 contacts on bare or terminated diamond, it was 0.62 eV off (root mean square), and 0.31 eV too high on average. The difference between two contacts or terminations was 0.66 eV off, which ties with the 0.67 eV of predicting none. Compounds and interface energies are unchecked. That comparison came before terminated faces were made to keep their order, and a rerun of most of those cases was no better. The calculated gap is 5.30 eV, against a measured 5.47 (as quoted by Baumann and Nemanich, Journal of Applied Physics 83, 2072, 1998). So these values are this method's, and aren't known to be a real contact's.", "properties": {}}, "notes": ["the interface energy includes the added atoms' binding, against their own gas or crystal, so it can be negative", "every interface is clean and at 0 K; the search lets the outer 3 to 4 Å of each crystal mix, which for a reactive metal can take up most or all of the contact, as that may be only 11 Å thick", "the search is short and can miss the lowest arrangement, and the barriers have no image lowering or band bending", "the k-mesh is shifted to leave out the zone's centre, so states at a band's very edge aren't sampled; a negative barrier means that the Fermi level lies in the band, and its size is rough", "VASP supplied the band edges' small steps from the k-mesh to the true extrema, and the spin–orbit shift", "each face has one terminating atom for each of its outer atoms, and the search favoured arrangements that keep that layer on it under the contact"], "caution": "Some of these results are doubtful; see the notes after them.", "electron_barrier_eV": 1.47, "hole_barrier_eV": 3.82, "hse06_band_gap_eV": 5.3, "interface_energy_J_per_m2": -3.43, "interface_energy_with_no_reservoir_J_per_m2": -3.16, "values_are": "means over the cells", "cells_without_a_result": 0, "barrier_standard_error_eV": 1.11, "barrier_standard_error_is": "from these cells' scatter", "chemical_potentials_against_the_elements_eV": {"C": 0.0, "Ti": -0.9, "B": -0.9}, "cells": [{"contact_face": "(100)", "contact_strains_percent": [1.2, -4.3], "area_angstrom2": 26.9, "formula": "C72B16F12Ti16", "electron_barrier_eV": 2.59, "hole_barrier_eV": 2.71, "interface_energy_J_per_m2": -5.44, "k_mesh": [6, 4, 1], "largest_force_eV_per_angstrom": 0.423, "relaxation_settled": false, "thickest_mixed_layer_angstrom": 0.0, "contact_atoms": 32, "contact_atoms_over_3.6_angstrom_from_the_semiconductors": 32, "structure_from_the_learned_potential": {"lattice_angstrom": [[2.518, 3.561, 0.0], [-5.035, 3.561, 0.0], [1.254, -2.686, 31.407]], "species": ["Ti", "Ti", "Ti", "Ti", "B", "B", "B", "B", "Ti", "Ti", "F", "F", "F", "F", "F", "F", "C", "C", "C", "C", "C", "C", "C", "C", "C", "C", "C", "C", "C", "C", "C", "C", "C", "C", "C", "C", "C", "C", "C", "C", "C", "C", "C", "C", "C", "C", "C", "C", "C", "C", "C", "C", "C", "C", "C", "C", "C", "C", "C", "C", "C", "C", "C", "C", "C", "C", "C", "C", "C", "C", "C", "C", "C", "C", "C", "C", "C", "C", "C", "C", "C", "C", "C", "C", "C", "C", "C", "C", "F", "F", "F", "F", "F", "F", "Ti", "Ti", "B", "B", "B", "B", "Ti", "Ti", "Ti", "Ti", "B", "B", "B", "B", "Ti", "Ti", "Ti", "Ti", "B", "B", "B", "B"], "cartesian_positions_angstrom": [[-1.791, 5.039, -13.082], [0.725, 3.259, -13.078], [-4.29, 4.176, -12.154], [-1.777, 2.394, -12.161], [-2.982, 6.027, -11.215], [-0.464, 4.241, -11.198], [-1.228, 5.834, -10.994], [1.284, 4.041, -10.989], [-2.414, 4.177, -10.06], [0.094, 2.343, -10.05], [-3.788, 4.997, -8.279], [-1.253, 1.435, -8.227], [-1.25, 4.977, -8.208], [0.011, 3.286, -8.056], [-2.528, 3.263, -8.05], [-2.514, 6.833, -8.045], [-1.254, 1.825, -6.884], [1.262, 1.827, -6.882], [-1.265, 5.387, -6.87], [-2.519, 6.216, -6.843], [0.002, 2.646, -6.834], [-2.515, 2.646, -6.83], [1.261, 4.434, -5.682], [-3.778, 4.427, -5.687], [-1.257, 4.436, -5.676], [-0.003, 0.009, -5.654], [0.002, 3.578, -5.657], [-2.517, 3.574, -5.652], [-1.257, 1.783, -4.412], [-1.26, 5.344, -4.406], [1.264, 1.786, -4.412], [-2.517, 2.67, -4.4], [0.003, 2.67, -4.404], [-2.515, 6.236, -4.399], [-2.518, 3.561, -3.147], [-1.259, 4.451, -3.147], [-2.518, 7.121, -3.147], [-3.777, 4.451, -3.147], [0.0, 3.561, -3.147], [-1.259, 0.89, -3.147], [-1.259, 5.341, -1.888], [-2.518, 2.67, -1.888], [-3.777, 5.341, -1.888], [-2.518, 6.231, -1.888], [-1.259, 1.78, -1.888], [0.0, 2.67, -1.888], [-2.518, 3.561, -0.629], [-1.259, 4.451, -0.629], [-2.518, 7.121, -0.629], [-3.777, 4.451, -0.629], [0.0, 3.561, -0.629], [1.259, 4.451, -0.629], [-1.259, 5.341, 0.629], [-2.518, 2.67, 0.629], [-3.777, 5.341, 0.629], [-2.518, 6.231, 0.629], [-1.259, 1.78, 0.629], [0.0, 2.67, 0.629], [-2.518, 3.561, 1.888], [-1.259, 4.451, 1.888], [-2.518, 7.121, 1.888], [-3.777, 4.451, 1.888], [0.0, 3.561, 1.888], [1.259, 4.451, 1.888], [-1.259, 5.341, 3.147], [-2.518, 2.67, 3.147], [-3.777, 5.341, 3.147], [-2.518, 6.231, 3.147], [-1.259, 1.78, 3.147], [0.0, 2.67, 3.147], [-3.774, 4.452, 4.397], [-1.257, 4.452, 4.403], [-2.516, 3.566, 4.408], [2.525, 3.562, 4.406], [-1.252, 0.889, 4.401], [0.003, 3.57, 4.414], [-1.25, 5.357, 5.654], [1.265, 1.795, 5.648], [-1.254, 1.789, 5.654], [-2.51, 2.655, 5.676], [-2.512, 6.216, 5.673], [0.003, 2.649, 5.686], [-3.771, 4.421, 6.819], [-1.251, 4.429, 6.829], [1.267, 4.43, 6.838], [0.002, 0.043, 6.865], [0.009, 3.612, 6.871], [-2.506, 3.61, 6.879], [-3.778, 5.05, 8.044], [-1.234, 1.495, 8.044], [-1.228, 5.064, 8.056], [-2.485, 6.756, 8.208], [-2.496, 3.217, 8.233], [0.007, 3.223, 8.28], [-1.172, 4.11, 10.041], [1.358, 2.389, 10.046], [-2.5, 2.249, 10.982], [0.024, 0.483, 10.987], [-1.728, 6.01, 11.19], [0.788, 4.235, 11.209], [-3.04, 4.16, 12.154], [-0.518, 2.38, 12.151], [-0.542, 5.025, 13.069], [1.978, 3.245, 13.073], [-1.752, 3.308, 13.978], [0.765, 1.529, 13.979], [-2.486, 4.943, 14.331], [0.032, 3.162, 14.332], [-3.7, 3.225, 15.259], [-1.182, 1.444, 15.259], [-1.183, 4.115, 16.139], [1.336, 2.335, 16.14], [-2.486, 2.272, 17.068], [0.033, 0.492, 17.067], [-1.751, 5.979, 17.42], [0.766, 4.199, 17.42]]}, "structure_relaxed_in_r2scan": {"lattice_angstrom": [[2.518, 3.561, 0.0], [-5.035, 3.561, 0.0], [1.049, -2.71, 33.94]], "species": ["Ti", "Ti", "Ti", "Ti", "B", "B", "B", "B", "Ti", "Ti", "F", "F", "F", "F", "F", "F", "C", "C", "C", "C", "C", "C", "C", "C", "C", "C", "C", "C", "C", "C", "C", "C", "C", "C", "C", "C", "C", "C", "C", "C", "C", "C", "C", "C", "C", "C", "C", "C", "C", "C", "C", "C", "C", "C", "C", "C", "C", "C", "C", "C", "C", "C", "C", "C", "C", "C", "C", "C", "C", "C", "C", "C", "C", "C", "C", "C", "C", "C", "C", "C", "C", "C", "C", "C", "C", "C", "C", "C", "F", "F", "F", "F", "F", "F", "Ti", "Ti", "B", "B", "B", "B", "Ti", "Ti", "Ti", "Ti", "B", "B", "B", "B", "Ti", "Ti", "Ti", "Ti", "B", "B", "B", "B"], "cartesian_positions_angstrom": [[-1.132, 5.077, -14.415], [1.372, 3.305, -14.415], [-3.648, 4.203, -13.507], [-1.122, 2.434, -13.489], [-2.32, 6.078, -12.524], [0.187, 4.288, -12.577], [-0.577, 5.866, -12.289], [1.931, 4.091, -12.294], [-1.76, 4.183, -11.267], [0.744, 2.413, -11.281], [-3.279, 4.744, -10.099], [-1.279, 1.31, -8.15], [-1.088, 4.692, -8.032], [-0.537, 3.225, -10.018], [-2.696, 3.308, -8.044], [-2.487, 6.716, -8.152], [-1.25, 1.852, -6.891], [1.215, 1.87, -6.762], [-1.245, 5.34, -6.845], [-2.531, 6.165, -6.9], [0.041, 2.59, -6.768], [-2.542, 2.671, -6.846], [1.255, 4.444, -5.685], [-3.791, 4.413, -5.684], [-1.263, 4.439, -5.647], [0.001, 0.0, -5.684], [0.001, 3.6, -5.684], [-2.526, 3.57, -5.647], [-1.254, 1.777, -4.414], [-1.261, 5.343, -4.398], [1.258, 1.782, -4.399], [-2.516, 2.67, -4.4], [0.004, 2.666, -4.398], [-2.521, 6.23, -4.411], [-2.518, 3.561, -3.147], [-1.259, 4.451, -3.147], [-2.518, 7.121, -3.147], [-3.777, 4.451, -3.147], [0.0, 3.561, -3.147], [-1.259, 0.89, -3.147], [-1.259, 5.341, -1.888], [-2.518, 2.67, -1.888], [-3.777, 5.341, -1.888], [-2.518, 6.231, -1.888], [-1.259, 1.78, -1.888], [0.0, 2.67, -1.888], [-2.518, 3.561, -0.629], [-1.259, 4.451, -0.629], [-2.518, 7.121, -0.629], [-3.777, 4.451, -0.629], [0.0, 3.561, -0.629], [1.259, 4.451, -0.629], [-1.259, 5.341, 0.629], [-2.518, 2.67, 0.629], [-3.777, 5.341, 0.629], [-2.518, 6.231, 0.629], [-1.259, 1.78, 0.629], [0.0, 2.67, 0.629], [-2.518, 3.561, 1.888], [-1.259, 4.451, 1.888], [-2.518, 7.121, 1.888], [-3.777, 4.451, 1.888], [0.0, 3.561, 1.888], [1.259, 4.451, 1.888], [-1.259, 5.341, 3.147], [-2.518, 2.67, 3.147], [-3.777, 5.341, 3.147], [-2.518, 6.231, 3.147], [-1.259, 1.78, 3.147], [0.0, 2.67, 3.147], [-3.777, 4.447, 4.398], [-1.257, 4.449, 4.397], [-2.513, 3.56, 4.408], [2.511, 3.564, 4.394], [-1.27, 0.886, 4.407], [-0.004, 3.557, 4.401], [-1.256, 5.379, 5.686], [1.257, 1.784, 5.647], [-1.259, 1.78, 5.678], [-2.522, 2.661, 5.678], [-2.522, 6.222, 5.64], [-0.01, 2.621, 5.68], [-3.796, 4.444, 6.844], [-1.225, 4.368, 6.77], [1.239, 4.377, 6.886], [0.014, 0.001, 6.838], [-0.051, 3.64, 6.756], [-2.509, 3.617, 6.889], [-3.959, 5.085, 8.03], [-1.247, 1.367, 8.135], [-1.99, 4.962, 9.93], [-2.357, 6.483, 8.024], [-2.558, 3.052, 8.13], [0.297, 2.93, 9.995], [-0.718, 4.147, 11.181], [1.814, 2.366, 11.16], [-2.049, 2.273, 12.186], [0.476, 0.484, 12.176], [-1.274, 6.029, 12.47], [1.251, 4.259, 12.417], [-2.589, 4.175, 13.377], [-0.077, 2.382, 13.395], [-0.094, 5.045, 14.302], [2.437, 3.258, 14.299], [-1.303, 3.321, 15.196], [1.211, 1.542, 15.195], [-2.039, 4.954, 15.555], [0.479, 3.174, 15.554], [-3.254, 3.233, 16.467], [-0.739, 1.455, 16.466], [-0.737, 4.124, 17.357], [1.778, 2.345, 17.355], [-2.04, 2.284, 18.268], [0.477, 0.503, 18.267], [-1.306, 5.991, 18.626], [1.21, 4.214, 18.626]]}}, {"contact_face": "(010)", "contact_strains_percent": [1.1, -4.3], "area_angstrom2": 26.9, "formula": "C78B16F12Ti18", "electron_barrier_eV": 0.36, "hole_barrier_eV": 4.94, "interface_energy_J_per_m2": -1.42, "k_mesh": [6, 4, 1], "largest_force_eV_per_angstrom": 0.283, "relaxation_settled": false, "thickest_mixed_layer_angstrom": 0.0, "contact_atoms": 34, "contact_atoms_over_3.6_angstrom_from_the_semiconductors": 34, "structure_from_the_learned_potential": {"lattice_angstrom": [[2.518, 3.561, 0.0], [-5.035, 3.561, 0.0], [-2.753, 0.091, 33.93]], "species": ["B", "Ti", "Ti", "B", "B", "Ti", "Ti", "B", "B", "Ti", "Ti", "F", "F", "F", "F", "F", "F", "C", "C", "C", "C", "C", "C", "C", "C", "C", "C", "C", "C", "C", "C", "C", "C", "C", "C", "C", "C", "C", "C", "C", "C", "C", "C", "C", "C", "C", "C", "C", "C", "C", "C", "C", "C", "C", "C", "C", "C", "C", "C", "C", "C", "C", "C", "C", "C", "C", "C", "C", "C", "C", "C", "C", "C", "C", "C", "C", "C", "C", "C", "C", "C", "C", "C", "C", "C", "C", "C", "C", "C", "C", "C", "C", "C", "C", "C", "F", "F", "F", "F", "F", "F", "Ti", "Ti", "B", "B", "Ti", "Ti", "B", "Ti", "B", "Ti", "B", "B", "B", "Ti", "Ti", "Ti", "B", "Ti", "B", "B", "B", "Ti", "Ti"], "cartesian_positions_angstrom": [[0.105, 1.982, -14.582], [0.655, 4.373, -14.552], [-3.707, 3.5, -14.529], [-1.644, 4.824, -14.52], [-0.14, 0.995, -13.081], [-3.184, 5.793, -13.047], [-1.324, 3.094, -13.036], [-0.793, 5.374, -12.946], [0.088, 1.987, -11.748], [0.758, 4.296, -11.445], [-3.887, 3.604, -11.423], [-2.513, 3.125, -9.447], [-2.536, 6.689, -9.438], [0.014, 3.132, -9.417], [-1.265, 4.972, -9.376], [-3.778, 4.967, -9.377], [-1.264, 1.437, -9.344], [-1.264, 4.425, -8.117], [-2.525, 3.593, -8.127], [-0.006, 0.037, -8.12], [-0.006, 3.6, -8.112], [-3.783, 4.42, -8.114], [1.249, 4.422, -8.093], [-1.268, 5.355, -6.925], [-2.524, 2.655, -6.934], [-2.528, 6.213, -6.933], [-0.008, 2.653, -6.919], [1.249, 1.79, -6.923], [-1.267, 1.792, -6.917], [-0.005, 3.56, -5.66], [2.513, 3.558, -5.662], [-1.26, 4.456, -5.664], [-3.783, 4.453, -5.661], [-2.523, 3.565, -5.665], [1.254, 4.447, -5.657], [-0.009, 2.668, -4.404], [1.254, 1.782, -4.403], [-1.266, 1.777, -4.404], [-2.519, 6.228, -4.402], [-2.521, 2.672, -4.407], [-1.261, 5.339, -4.401], [-2.518, 3.561, -3.147], [-1.259, 4.451, -3.147], [-2.518, 7.121, -3.147], [-3.777, 4.451, -3.147], [0.0, 3.561, -3.147], [-1.259, 0.89, -3.147], [-1.259, 5.341, -1.888], [-2.518, 2.67, -1.888], [-3.777, 5.341, -1.888], [-2.518, 6.231, -1.888], [-1.259, 1.78, -1.888], [0.0, 2.67, -1.888], [-2.518, 3.561, -0.629], [-1.259, 4.451, -0.629], [-2.518, 7.121, -0.629], [-3.777, 4.451, -0.629], [0.0, 3.561, -0.629], [1.259, 4.451, -0.629], [-1.259, 5.341, 0.629], [-2.518, 2.67, 0.629], [-3.777, 5.341, 0.629], [-2.518, 6.231, 0.629], [-1.259, 1.78, 0.629], [0.0, 2.67, 0.629], [-2.518, 3.561, 1.888], [-1.259, 4.451, 1.888], [-2.518, 7.121, 1.888], [-3.777, 4.451, 1.888], [0.0, 3.561, 1.888], [1.259, 4.451, 1.888], [-1.259, 5.341, 3.147], [-2.518, 2.67, 3.147], [-3.777, 5.341, 3.147], [-2.518, 6.231, 3.147], [-1.259, 1.78, 3.147], [0.0, 2.67, 3.147], [1.258, 4.448, 4.4], [-3.78, 4.448, 4.395], [-1.258, 4.454, 4.403], [-0.004, 3.566, 4.41], [-5.042, 3.561, 4.408], [-2.516, 3.564, 4.405], [1.254, 1.789, 5.638], [-1.26, 5.359, 5.66], [-1.263, 1.795, 5.661], [-0.005, 2.652, 5.678], [-2.524, 6.21, 5.668], [-2.52, 2.653, 5.677], [-3.783, 4.424, 6.801], [-1.264, 4.428, 6.842], [-0.006, 3.605, 6.872], [1.249, 4.429, 6.85], [-0.013, 0.048, 6.86], [-2.524, 3.608, 6.872], [-3.769, 5.041, 8.006], [-1.25, 5.023, 8.089], [-1.283, 1.445, 8.092], [-0.03, 3.15, 8.21], [-2.511, 6.744, 8.198], [-2.536, 3.183, 8.222], [1.173, 3.544, 10.137], [-2.216, 4.564, 10.169], [0.613, 1.369, 10.463], [-0.352, 4.651, 11.647], [-0.896, 2.342, 11.744], [-4.069, 3.195, 11.768], [-3.562, 5.484, 11.788], [-2.074, 4.454, 13.237], [-2.635, 2.07, 13.233], [1.074, 3.61, 13.259], [0.629, 1.365, 13.292], [-3.593, 5.441, 14.81], [-0.345, 4.697, 14.784], [-0.897, 2.329, 14.788], [-4.058, 3.185, 14.789], [1.085, 3.601, 16.317], [-2.636, 2.088, 16.311], [-2.087, 4.458, 16.321], [0.618, 1.349, 16.329], [-3.594, 5.44, 17.854], [-0.345, 4.695, 17.828], [-0.889, 2.322, 17.853], [-4.064, 3.19, 17.852]]}, "structure_relaxed_in_r2scan": {"lattice_angstrom": [[2.518, 3.561, 0.0], [-5.035, 3.561, 0.0], [-2.759, 0.069, 34.962]], "species": ["B", "Ti", "Ti", "B", "B", "Ti", "Ti", "B", "B", "Ti", "Ti", "F", "F", "F", "F", "F", "F", "C", "C", "C", "C", "C", "C", "C", "C", "C", "C", "C", "C", "C", "C", "C", "C", "C", "C", "C", "C", "C", "C", "C", "C", "C", "C", "C", "C", "C", "C", "C", "C", "C", "C", "C", "C", "C", "C", "C", "C", "C", "C", "C", "C", "C", "C", "C", "C", "C", "C", "C", "C", "C", "C", "C", "C", "C", "C", "C", "C", "C", "C", "C", "C", "C", "C", "C", "C", "C", "C", "C", "C", "C", "C", "C", "C", "C", "C", "F", "F", "F", "F", "F", "F", "Ti", "Ti", "B", "B", "Ti", "Ti", "B", "Ti", "B", "Ti", "B", "B", "B", "Ti", "Ti", "Ti", "B", "Ti", "B", "B", "B", "Ti", "Ti"], "cartesian_positions_angstrom": [[0.136, 1.912, -15.129], [0.674, 4.272, -15.121], [-3.687, 3.422, -15.056], [-1.637, 4.724, -15.107], [-0.129, 0.933, -13.617], [-3.164, 5.688, -13.61], [-1.269, 3.014, -13.582], [-0.778, 5.29, -13.53], [0.109, 1.887, -12.172], [0.775, 4.177, -12.06], [-3.839, 3.469, -12.091], [-2.516, 3.225, -9.48], [-2.505, 6.791, -9.49], [-0.011, 3.212, -9.464], [-1.258, 5.07, -9.282], [-3.764, 5.082, -9.268], [-1.273, 1.506, -9.296], [-1.26, 4.437, -8.102], [-2.519, 3.607, -8.153], [0.002, 0.047, -8.158], [-0.001, 3.606, -8.15], [-3.776, 4.439, -8.099], [1.258, 4.435, -8.109], [-1.26, 5.352, -6.912], [-2.518, 2.655, -6.944], [-2.518, 6.218, -6.945], [-0.002, 2.656, -6.942], [1.258, 1.791, -6.909], [-1.259, 1.791, -6.916], [-0.001, 3.563, -5.671], [2.517, 3.564, -5.672], [-1.26, 4.452, -5.661], [-3.776, 4.452, -5.659], [-2.518, 3.563, -5.671], [1.258, 4.452, -5.663], [0.001, 2.67, -4.409], [1.26, 1.78, -4.404], [-1.257, 1.78, -4.406], [-2.517, 6.23, -4.409], [-2.517, 2.669, -4.41], [-1.258, 5.34, -4.405], [-2.518, 3.561, -3.147], [-1.259, 4.451, -3.147], [-2.518, 7.121, -3.147], [-3.777, 4.451, -3.147], [0.0, 3.561, -3.147], [-1.259, 0.89, -3.147], [-1.259, 5.341, -1.888], [-2.518, 2.67, -1.888], [-3.777, 5.341, -1.888], [-2.518, 6.231, -1.888], [-1.259, 1.78, -1.888], [0.0, 2.67, -1.888], [-2.518, 3.561, -0.629], [-1.259, 4.451, -0.629], [-2.518, 7.121, -0.629], [-3.777, 4.451, -0.629], [0.0, 3.561, -0.629], [1.259, 4.451, -0.629], [-1.259, 5.341, 0.629], [-2.518, 2.67, 0.629], [-3.777, 5.341, 0.629], [-2.518, 6.231, 0.629], [-1.259, 1.78, 0.629], [0.0, 2.67, 0.629], [-2.518, 3.561, 1.888], [-1.259, 4.451, 1.888], [-2.518, 7.121, 1.888], [-3.777, 4.451, 1.888], [0.0, 3.561, 1.888], [1.259, 4.451, 1.888], [-1.259, 5.341, 3.147], [-2.518, 2.67, 3.147], [-3.777, 5.341, 3.147], [-2.518, 6.231, 3.147], [-1.259, 1.78, 3.147], [0.0, 2.67, 3.147], [1.26, 4.453, 4.4], [-3.776, 4.452, 4.398], [-1.259, 4.451, 4.407], [0.0, 3.565, 4.415], [-5.034, 3.563, 4.41], [-2.518, 3.563, 4.412], [1.259, 1.79, 5.643], [-1.258, 5.35, 5.664], [-1.259, 1.792, 5.651], [0.001, 2.658, 5.692], [-2.519, 6.214, 5.683], [-2.517, 2.654, 5.688], [-3.778, 4.437, 6.827], [-1.259, 4.431, 6.861], [0.005, 3.61, 6.911], [1.26, 4.44, 6.842], [-0.002, 0.047, 6.886], [-2.52, 3.607, 6.896], [-3.785, 5.095, 7.986], [-1.27, 5.068, 8.053], [-1.235, 1.541, 8.008], [0.021, 3.251, 8.28], [-2.514, 6.796, 8.213], [-2.543, 3.224, 8.227], [1.226, 3.45, 10.667], [-2.154, 4.465, 10.726], [0.65, 1.284, 10.82], [-0.33, 4.548, 12.162], [-0.868, 2.211, 12.216], [-4.019, 3.105, 12.248], [-3.556, 5.393, 12.25], [-2.056, 4.355, 13.691], [-2.601, 1.987, 13.738], [1.115, 3.522, 13.758], [0.642, 1.257, 13.76], [-3.574, 5.344, 15.281], [-0.323, 4.591, 15.268], [-0.87, 2.227, 15.263], [-4.036, 3.08, 15.253], [1.1, 3.504, 16.778], [-2.616, 1.99, 16.791], [-2.072, 4.359, 16.815], [0.636, 1.247, 16.804], [-3.572, 5.338, 18.328], [-0.329, 4.593, 18.315], [-0.867, 2.223, 18.336], [-4.044, 3.083, 18.331]]}}], "notes_on_the_results": {"notes": ["in cell 1 some or most of the terminating atoms have left the carbon, so the face is no longer as it's named", "the relaxation of cells 1 and 2 stopped before it had settled, so those values aren't a fully relaxed interface's", "the search could add or remove atoms at the chemical potentials given, as if from a reservoir, and the interface energy includes what that gained; had the two crystals been their only source, with pure elements left over, the same cells would give −3.16 J/m², or less if those elements reacted in turn"]}, "run_times": ["structure search with the learned potential PET-MAD, 2 runs (116 to 124 atoms): 764 to 987 s each on 16 vCPUs (AMD EPYC).", "r²SCAN relaxation in our DFT code, 2 runs (116 to 124 atoms): 279 to 383 s each on 16 vCPUs (AMD EPYC, Intel Xeon).", "r²SCAN single point in our DFT code, 2 runs (116 to 124 atoms): 96 to 383 s each on 16 vCPUs (AMD EPYC, Intel Xeon)."]}